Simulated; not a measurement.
{"formula": "BaSr2Zn9", "space_group": "R-3m", "property": "Bader charges", "method": {"name": "r²SCAN, with Bader's analysis of the density", "program": "our DFT code", "known_error": "In our tests on over 100 crystals, our DFT code's and VASP's mean charges of an element differed by 0.01 e in the median, and by about 0.3 e at most, in perchlorates, where our DFT code's match a calculation with all the electrons."}, "notes": ["Sites are numbered by element in the order of the structure's list, and are given only where an element's atoms differ by 0.05 e or more.", "A Bader charge is not an oxidation state: in a salt it's usually smaller, and in an alloy it also counts how the atoms share the space.", "Our own script averages the atoms' charges, and gives any maximum of the density on a bond between two like atoms of a non-metal or metalloid to those atoms.", "Electrons between the atoms, as in an electride, count as an atom's unless the density has a maximum there."], "structure": {"cell": {"a": 5.759, "c": 26.275}, "sites": [["Ba", "3a", 0, 0, 0], ["Sr", "6c", 0, 0, 0.1442], ["Zn", "3b", 0, 0, 0.5], ["Zn", "6c", 0, 0, 0.3348], ["Zn", "18h", 0.1654, 0.8346, 0.2529]], "relaxed_in": "r²SCAN", "starting_structure": "a calculated one from the Alexandria database"}, "values": {"mean_charges_e": {"Ba": 1.12, "Sr": 1.25, "Zn": -0.4}, "charges_of_unlike_sites_e": {"Zn1": -0.53, "Zn2": -0.21, "Zn3": -0.45}, "mean_basin_volumes_Å3": {"Ba": 26.1, "Sr": 19.6, "Zn": 20.7}}, "ground_state": {"method": "r²SCAN", "program": "our DFT code", "energy_above_hull_meV_per_atom": 72, "magnetic_order": "none"}, "run_times": {"this_property": ["Our DFT code, r²SCAN single point with Bader charges (12 atoms, 392 k-points): 28 s on 4 vCPUs (AMD EPYC)."]}}